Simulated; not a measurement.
{"material": "amorphous SiO₂/largely crystalline HfO₂ with an oxide layer of 75% Tc and 25% Zr", "family": "dipole layers between amorphous silica and largely crystalline hafnia", "design": {"dopant": "Tc", "codopant": "Zr", "share": 25}, "added_cations_1e14_per_cm2": {"Tc": 5.44, "Zr": 1.81}, "method": "Learned potentials made this structure. NEP89 quenched the two films, and PET-MAD relaxed them, and then, with every mass set to 25 u, melted the middle of the stack at 5000 K, held it at 3200 K for 4.5 ps, cooled it to 1400 K in 9 ps and then to 100 K, and relaxed it. r²SCAN at 500 eV (PAW, Γ point, dipole correction) then relaxed it for up to 12 steps, towards 0.12 eV/Å. Atoms tagged 0 stayed where the potentials put them, and those tagged 2 moved as one body. The undoped stacks' and crystalline oxides' values were calculated beforehand in the DFT code, with the same PAW files. A threshold shift is the vacuum step of a blank, which is the same stack with a layer of HfO₂, less this stack's. In trials with Tc alone, no chain of bonds joined the silica to the hafnia in 8 of 11 cells. The shift of such a cell is that of two separate faces with the oxide between them, and not of a bonded gate stack.", "check_against_measurements": "This method missed its check: for six elements, differences between mean shifts were 0.32 V off, where 0.25 was allowed and predicting no change gives 0.44. That supports a large change's direction, and not its size. The other quantities are unchecked. No measured shift was compared for Tc. No measured shift was compared for Zr.", "limits": "There is no silicon channel, gate metal or fixed charge, and the layer was put at the interface by hand. The potentials have no explicit long-range electrostatics. PET-MAD's energies favour large dipoles more than r²SCAN's do, so it probably exaggerates differences between layers. The slab's free faces can set its gap. The melt's height is fixed by an assumed volume for each oxide, which the added thickness mostly repeats.", "note": "This is one small glass. Its step scatters from glass to glass by 0.6 to 1.2 V, depending on the layer, so only the mean of many is a prediction. A state's shares are as the DFT code divides it among the atoms, and another division would give other shares.", "zero_of_the_shifts": "The blank only adds HfO₂ to HfO₂, which should shift nothing, yet its vacuum step lies 0.26 ± 0.05 V from that of the stack with no layer, for an unknown cause. So the zero of these shifts is unsure by about that much, and those from the blank were mostly more negative than the measured ones. This layer's mean shift is negative from the blank and positive from the stack with no layer, so the calculation doesn't show which way it moves a threshold.", "r2SCAN": {"vacuum_step_hafnia_less_silica_eV": -1.929, "slab_gap_eV": 0.729, "highest_filled_state_shares": {"O": 0.95, "Si": 0.04, "Hf": 0.0, "Tc": 0.0, "Zr": 0.01}, "lowest_empty_state_shares": {"O": 0.45, "Si": 0.0, "Hf": 0.03, "Tc": 0.52, "Zr": 0.0}, "threshold_shift_V": 0.511, "largest_force_left_eV_per_angstrom": 0.745, "dopants": {"Tc": {"effective_coordination_number": 4.09, "oxygen_bond_angstrom": 1.74, "share_of_its_oxygens_on_Si": 0.11, "share_of_its_oxygens_on_Hf": 0.56}, "Zr": {"effective_coordination_number": 4.54, "oxygen_bond_angstrom": 2.032, "share_of_its_oxygens_on_Si": 0.56, "share_of_its_oxygens_on_Hf": 0.22}}, "Si_O_Si_bridges": 44, "oxygens_on_one_Si": 8, "O_O_bonds": 0}, "structure_from_the_learned_potentials": {"cell_angstrom": [10.5, 10.5, 32.0], "elements": "O O O O O O Si O O O O O Si Si O O Si O O Si O O Si Si O O O Si O Si Si O O O O O Si O O O Si O O Si Si Si O Si Si Si Si Si O O Si Si O O O O O Si O O Si O O O O O O O Hf O Hf Hf O Hf Hf Hf O Hf O O O O O O O Hf Hf O Hf Hf O O O O Hf O O O Hf O O O O Hf O O O O O Hf O O O Hf Hf Hf O Hf O O O Hf Hf O O O O O O O O O O Hf Hf O O O Hf O Tc O O O O O O O O O Zr O O Tc O O Zr O O Tc O Tc O O O O O O Tc O O Tc O", "tags": "110111010000111101000011111101010110011010100010111110011111100110000001211121212222122121212111212211212112111221112111122221221122122221211122111111111111111111111111111111111", "positions_angstrom": [[8.955, 2.475, 11.697], [3.052, 9.829, 13.663], [5.738, 10.232, 6.49], [2.696, 5.008, 13.171], [0.091, 3.804, 13.266], [4.631, 1.617, 10.476], [6.43, 6.566, 7.718], [0.659, 5.902, 11.839], [1.25, 0.537, 7.603], [0.655, 1.933, 5.483], [3.642, 8.702, 6.928], [6.142, 5.999, 9.24], [6.295, 3.481, 14.459], [5.166, 6.917, 10.24], [10.057, 1.324, 9.267], [5.434, 10.387, 12.372], [0.728, 7.141, 8.119], [2.217, 1.899, 9.635], [9.621, 7.134, 5.573], [8.644, 1.46, 8.458], [10.139, 5.967, 7.877], [3.02, 0.403, 5.81], [4.277, 5.484, 12.995], [10.384, 0.21, 13.838], [9.665, 8.095, 11.475], [7.361, 8.619, 12.778], [7.978, 6.591, 18.47], [1.052, 5.151, 13.229], [0.461, 9.756, 5.378], [6.565, 9.476, 11.653], [0.999, 1.764, 8.64], [4.598, 6.001, 11.446], [2.16, 6.698, 7.467], [0.948, 7.375, 9.683], [6.436, 2.285, 11.964], [4.944, 6.432, 7.004], [1.363, 0.512, 5.987], [7.68, 2.276, 9.482], [1.724, 7.038, 18.825], [7.773, 0.113, 8.232], [3.428, 0.824, 9.803], [8.379, 9.39, 6.061], [7.87, 3.565, 13.902], [7.14, 9.61, 7.118], [4.124, 10.233, 6.868], [3.674, 7.267, 7.639], [3.868, 1.756, 13.07], [10.28, 2.947, 6.468], [0.632, 7.399, 11.253], [8.911, 8.185, 12.908], [2.221, 9.795, 12.301], [7.659, 1.778, 11.031], [0.611, 5.958, 14.575], [0.056, 8.493, 7.524], [9.87, 8.713, 6.071], [5.029, 1.473, 12.036], [0.893, 0.247, 12.585], [1.728, 8.27, 12.047], [5.283, 4.276, 13.406], [9.773, 1.804, 17.199], [9.464, 1.51, 13.985], [9.252, 5.818, 6.52], [8.962, 2.128, 7.006], [5.906, 8.319, 10.703], [9.206, 2.938, 13.231], [9.746, 4.379, 5.877], [3.961, 7.389, 9.234], [6.796, 8.162, 7.782], [7.65, 5.815, 6.926], [4.055, 0.388, 8.361], [0.745, 3.134, 7.783], [2.892, 10.205, 10.852], [5.302, 6.653, 25.092], [5.781, 9.383, 22.684], [5.229, 4.686, 17.517], [8.477, 2.246, 19.081], [5.301, 2.769, 26.566], [10.494, 8.867, 22.49], [3.552, 4.065, 26.196], [6.925, 3.375, 22.45], [1.802, 2.77, 26.568], [7.053, 9.316, 26.193], [0.052, 0.286, 24.807], [7.052, 2.815, 24.611], [5.656, 1.66, 22.92], [5.304, 8.021, 26.563], [5.302, 10.461, 26.618], [4.642, 6.765, 13.92], [3.55, 2.814, 24.611], [3.682, 2.143, 22.129], [3.552, 9.316, 26.193], [0.963, 6.644, 22.672], [7.05, 4.065, 26.195], [7.07, 0.34, 22.098], [5.054, 4.023, 22.11], [4.767, 5.24, 19.361], [3.552, 0.287, 24.804], [8.407, 9.393, 22.446], [8.8, 6.651, 25.093], [0.055, 8.066, 24.607], [9.167, 4.807, 16.058], [8.87, 6.789, 22.953], [0.052, 9.313, 26.194], [1.839, 1.904, 22.955], [3.553, 5.538, 24.806], [7.046, 3.958, 18.514], [1.819, 9.222, 23.033], [1.801, 6.651, 25.091], [0.106, 0.302, 21.836], [0.275, 9.393, 17.888], [5.765, 1.973, 14.801], [8.802, 8.02, 26.564], [8.801, 10.462, 26.622], [0.125, 0.019, 19.815], [2.768, 8.626, 16.859], [6.999, 1.347, 17.799], [0.053, 2.813, 24.613], [10.45, 2.282, 22.313], [3.676, 8.962, 22.526], [4.883, 5.997, 21.121], [10.092, 2.124, 20.305], [5.303, 1.402, 25.093], [3.553, 8.065, 24.609], [1.802, 5.211, 26.618], [5.301, 5.211, 26.62], [3.412, 1.562, 18.475], [1.802, 1.401, 25.095], [8.803, 2.771, 26.568], [7.31, 4.876, 20.98], [6.535, 10.03, 20.237], [8.798, 5.211, 26.622], [7.05, 5.537, 24.806], [0.038, 8.664, 20.548], [7.055, 8.066, 24.608], [1.801, 8.02, 26.562], [7.054, 0.289, 24.805], [1.803, 10.461, 26.621], [7.063, 7.782, 22.453], [0.051, 4.065, 26.197], [1.362, 1.473, 18.373], [5.477, 6.658, 23.062], [3.542, 7.439, 21.308], [8.804, 1.403, 25.096], [0.05, 5.538, 24.808], [9.366, 6.339, 15.411], [5.273, 9.481, 15.4], [1.17, 3.059, 15.875], [4.061, 3.105, 17.543], [0.647, 0.27, 15.327], [4.869, 6.527, 16.858], [2.377, 9.819, 19.406], [9.009, 6.717, 13.549], [0.873, 4.179, 21.781], [9.425, 4.177, 18.985], [4.231, 0.562, 14.77], [9.672, 6.026, 20.604], [9.608, 9.305, 13.867], [6.564, 10.307, 18.51], [6.262, 4.342, 15.827], [10.125, 7.31, 16.541], [5.639, 7.545, 15.408], [7.587, 0.111, 11.028], [2.826, 1.011, 16.411], [8.06, 5.212, 19.382], [7.044, 8.977, 17.631], [0.903, 1.576, 16.553], [3.768, 0.251, 21.71], [7.271, 2.15, 20.813], [6.416, 7.22, 20.711], [7.673, 7.009, 15.564], [4.837, 0.016, 18.279], [8.727, 0.226, 19.216], [1.806, 8.602, 18.231], [9.066, 4.148, 22.66], [3.353, 2.425, 20.233], [10.243, 5.499, 22.117], [8.554, 1.61, 22.979]]}, "structure_after_r2SCAN": {"cell_angstrom": [10.5, 10.5, 32.0], "elements": "O O O O O O Si O O O O O Si Si O O Si O O Si O O Si Si O O O Si O Si Si O O O O O Si O O O Si O O Si Si Si O Si Si Si Si Si O O Si Si O O O O O Si O O Si O O O O O O O Hf O Hf Hf O Hf Hf Hf O Hf O O O O O O O Hf Hf O Hf Hf O O O O Hf O O O Hf O O O O Hf O O O O O Hf O O O Hf Hf Hf O Hf O O O Hf Hf O O O O O O O O O O Hf Hf O O O Hf O Tc O O O O O O O O O Zr O O Tc O O Zr O O Tc O Tc O O O O O O Tc O O Tc O", "tags": "110111010000111101000011111101010110011010100010111110011111100110000001211121212222122121212111212211212112111221112111122221221122122221211122111111111111111111111111111111111", "positions_angstrom": [[9.164, 2.385, 11.766], [3.336, 9.862, 13.648], [5.738, 10.232, 6.49], [2.899, 5.037, 13.179], [0.312, 3.863, 13.229], [4.708, 1.716, 10.41], [6.43, 6.566, 7.718], [0.835, 5.967, 11.838], [1.25, 0.537, 7.603], [0.655, 1.933, 5.483], [3.642, 8.702, 6.928], [6.142, 5.999, 9.24], [6.548, 3.624, 14.429], [5.205, 6.966, 10.221], [10.064, 1.301, 9.262], [5.607, 10.486, 12.358], [0.728, 7.141, 8.119], [2.222, 1.883, 9.644], [9.621, 7.134, 5.573], [8.644, 1.46, 8.458], [10.139, 5.967, 7.877], [3.02, 0.403, 5.81], [4.467, 5.536, 13.0], [10.651, 0.288, 13.897], [9.841, 8.2, 11.501], [7.487, 8.626, 12.763], [9.327, 6.912, 18.724], [1.267, 5.201, 13.199], [0.461, 9.756, 5.378], [6.693, 9.496, 11.632], [0.999, 1.764, 8.64], [4.694, 6.075, 11.46], [2.16, 6.698, 7.467], [0.998, 7.408, 9.673], [6.612, 2.335, 11.919], [4.944, 6.432, 7.004], [1.363, 0.512, 5.987], [7.767, 2.313, 9.52], [3.012, 7.103, 18.653], [7.773, 0.113, 8.232], [3.489, 0.876, 9.793], [8.379, 9.39, 6.061], [8.127, 3.652, 13.882], [7.14, 9.61, 7.118], [4.124, 10.233, 6.868], [3.674, 7.267, 7.639], [4.115, 1.857, 13.055], [10.28, 2.947, 6.468], [0.786, 7.466, 11.254], [9.08, 8.31, 12.919], [2.437, 9.817, 12.325], [7.852, 1.779, 11.051], [0.871, 6.014, 14.559], [0.056, 8.493, 7.524], [9.87, 8.713, 6.071], [5.187, 1.579, 11.937], [1.129, 0.283, 12.628], [1.91, 8.307, 12.046], [5.52, 4.344, 13.348], [10.642, 1.853, 17.288], [9.815, 1.628, 14.124], [9.252, 5.818, 6.52], [8.962, 2.128, 7.006], [5.967, 8.373, 10.691], [9.452, 2.97, 13.255], [9.746, 4.379, 5.877], [3.961, 7.389, 9.234], [6.796, 8.162, 7.782], [7.65, 5.815, 6.926], [4.055, 0.388, 8.361], [0.745, 3.134, 7.783], [3.08, 10.248, 10.881], [6.784, 6.726, 25.177], [7.285, 9.511, 22.72], [5.76, 5.031, 17.542], [10.043, 2.224, 19.362], [6.783, 2.842, 26.65], [12.013, 9.029, 22.667], [5.033, 4.138, 26.28], [8.364, 3.494, 22.546], [3.284, 2.842, 26.653], [8.535, 9.389, 26.278], [1.534, 0.359, 24.892], [8.534, 2.888, 24.696], [7.154, 1.753, 22.958], [6.786, 8.094, 26.648], [6.783, 10.534, 26.702], [4.858, 6.787, 13.953], [5.032, 2.887, 24.695], [5.121, 2.249, 22.165], [5.034, 9.388, 26.278], [2.457, 6.81, 22.793], [8.531, 4.138, 26.28], [8.576, 0.443, 22.044], [6.493, 4.112, 22.138], [5.75, 5.438, 19.489], [5.034, 0.36, 24.888], [9.87, 9.458, 22.427], [10.282, 6.724, 25.178], [1.537, 8.139, 24.692], [9.628, 5.134, 16.333], [10.349, 6.831, 23.005], [1.534, 9.386, 26.279], [3.332, 2.001, 23.068], [5.035, 5.611, 24.891], [7.78, 4.592, 18.218], [3.31, 9.431, 23.254], [3.283, 6.724, 25.176], [1.588, 0.447, 21.982], [1.329, 9.346, 18.086], [6.073, 2.11, 14.814], [10.284, 8.093, 26.649], [10.283, 10.535, 26.707], [1.63, 0.082, 20.023], [3.522, 8.74, 16.53], [8.245, 1.723, 18.145], [1.535, 2.886, 24.698], [11.922, 2.427, 22.495], [5.145, 9.123, 22.682], [6.207, 6.157, 21.229], [11.628, 2.411, 20.511], [6.785, 1.475, 25.178], [5.035, 8.137, 24.693], [3.283, 5.284, 26.703], [6.783, 5.284, 26.705], [4.234, 1.812, 18.464], [3.284, 1.474, 25.18], [10.285, 2.843, 26.653], [8.65, 5.052, 20.838], [7.519, 10.397, 20.179], [10.28, 5.284, 26.706], [8.532, 5.61, 24.89], [1.69, 8.752, 20.751], [8.537, 8.139, 24.692], [3.283, 8.092, 26.647], [8.536, 0.362, 24.89], [3.285, 10.534, 26.706], [8.503, 7.874, 22.507], [1.533, 4.138, 26.282], [2.216, 1.524, 18.364], [6.972, 6.703, 23.15], [4.884, 7.578, 21.528], [10.286, 1.476, 25.181], [1.531, 5.61, 24.892], [9.766, 6.57, 15.467], [5.872, 9.546, 15.192], [1.795, 2.957, 15.625], [4.538, 3.467, 17.585], [1.083, 0.238, 15.32], [5.405, 6.856, 16.951], [3.66, 9.958, 19.165], [9.263, 6.882, 13.63], [2.414, 4.314, 22.122], [10.437, 4.3, 18.86], [4.71, 0.556, 14.587], [11.452, 6.066, 20.644], [9.707, 9.483, 13.872], [7.476, 10.718, 18.481], [6.53, 4.587, 15.734], [10.56, 7.714, 16.368], [6.061, 7.605, 15.274], [7.74, 0.113, 11.03], [3.453, 1.043, 16.345], [9.062, 5.317, 19.142], [8.148, 9.474, 17.613], [1.652, 1.536, 16.44], [5.196, 0.363, 21.782], [8.696, 2.346, 20.895], [7.69, 7.412, 20.8], [8.056, 7.183, 15.698], [5.833, 0.489, 17.976], [10.165, 0.314, 19.764], [2.938, 8.682, 18.101], [10.477, 4.241, 22.632], [4.5, 2.435, 20.286], [11.754, 5.636, 22.219], [10.005, 1.683, 23.049]]}, "run_times": ["melt and quench of 2 cells with the learned potential PET-MAD, 64 runs (177 atoms): 2,389 to 5,946 s each on 4 vCPUs (AMD EPYC, Intel Xeon).", "r²SCAN relaxation, 128 runs (177 atoms): 175 to 1,146 s each on 16 vCPUs (AMD EPYC, Intel Xeon).", "HSE06 single point, 2 runs (177 atoms): 829 to 1,433 s each on 16 vCPUs (AMD EPYC, Intel Xeon)."]}